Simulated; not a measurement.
{"material": "amorphous SiO₂/largely crystalline HfO₂ with an oxide layer of 50% Al and 50% Lu", "family": "dipole layers between amorphous silica and largely crystalline hafnia", "design": {"dopant": "Al", "codopant": "Lu", "share": 50}, "added_cations_1e14_per_cm2": {"Al": 3.63, "Lu": 3.63}, "method": "Learned potentials made this structure. NEP89 quenched the two films, and PET-MAD relaxed them, and then, with every mass set to 25 u, melted the middle of the stack at 5000 K, held it at 3200 K for 4.5 ps, cooled it to 1400 K in 9 ps and then to 100 K, and relaxed it. r²SCAN at 500 eV (PAW, Γ point, dipole correction) then relaxed it for up to 12 steps, towards 0.12 eV/Å. Atoms tagged 0 stayed where the potentials put them, and those tagged 2 moved as one body. The undoped stacks' and crystalline oxides' values were calculated beforehand in the DFT code, with the same PAW files. A threshold shift is the vacuum step of a blank, which is the same stack with a layer of HfO₂, less this stack's.", "check_against_measurements": "This method missed its check: for six elements, differences between mean shifts were 0.32 V off, where 0.25 was allowed and predicting no change gives 0.44. That supports a large change's direction, and not its size. The other quantities are unchecked. Measured with Al alone, in other stacks: +40 mV for each 10¹⁴/cm² (Suarez-Segovia et al., IEEE Electron Device Letters), and +0.12 V for 0.56 nm of its oxide (Zheng et al., IEEE Transactions on Electron Devices, 2022). No measured shift was compared for Lu.", "limits": "There is no silicon channel, gate metal or fixed charge, and the layer was put at the interface by hand. The potentials have no explicit long-range electrostatics. PET-MAD's energies favour large dipoles more than r²SCAN's do, so it probably exaggerates differences between layers. The slab's free faces can set its gap. The melt's height is fixed by an assumed volume for each oxide, which the added thickness mostly repeats.", "note": "This is one small glass. Its step scatters from glass to glass by 0.6 to 1.2 V, depending on the layer, so only the mean of many is a prediction. A state's shares are as the DFT code divides it among the atoms, and another division would give other shares.", "zero_of_the_shifts": "The blank only adds HfO₂ to HfO₂, which should shift nothing, yet its vacuum step lies 0.26 ± 0.05 V from that of the stack with no layer, for an unknown cause. So the zero of these shifts is unsure by about that much, and those from the blank were mostly more negative than the measured ones. This layer's mean shift is negative from the blank and positive from the stack with no layer, so the calculation doesn't show which way it moves a threshold.", "threshold_shift_of_all_cells_V": {"mean": -0.135, "standard_error": 0.084, "cells": 128, "mean_from_the_stack_with_no_layer": 0.13}, "r2SCAN": {"vacuum_step_hafnia_less_silica_eV": -2.043, "slab_gap_eV": 3.444, "highest_filled_state_shares": {"O": 0.95, "Si": 0.02, "Hf": 0.02, "Lu": 0.0, "Al": 0.0}, "lowest_empty_state_shares": {"O": 0.45, "Si": 0.0, "Hf": 0.53, "Lu": 0.01, "Al": 0.01}, "threshold_shift_V": 1.159, "largest_force_left_eV_per_angstrom": 0.092, "dopants": {"Al": {"effective_coordination_number": 4.39, "oxygen_bond_angstrom": 1.794, "share_of_its_oxygens_on_Si": 0.39, "share_of_its_oxygens_on_Hf": 0.67}, "Lu": {"effective_coordination_number": 5.15, "oxygen_bond_angstrom": 2.217, "share_of_its_oxygens_on_Si": 0.32, "share_of_its_oxygens_on_Hf": 0.68}}, "Si_O_Si_bridges": 43, "oxygens_on_one_Si": 11, "O_O_bonds": 0}, "structure_from_the_learned_potentials": {"cell_angstrom": [10.5, 10.5, 29.0], "elements": "O Si O O O O Si O O O Si O O Si O O Si Si Si O O Si O O O Si Si O Si O O O Si O O Si Si O O Si O Si O Si O O O O Si Si O O Si O O Si O O Si O O O O O O O Si O O O Si O O O Hf O O O O O Hf O O Hf O O Hf O O O Hf O O O Hf O O O Hf O Hf O O O O O O O O O O O Hf O O Hf Hf Hf O O Hf O O Hf Hf Hf Hf Hf Hf Hf O O O Hf Hf Hf O O O O O O Hf O Lu O O Lu O O Al Al Lu Al O O Al O O O Lu O O O", "tags": "01001000101100110111010010110011010010011000100000010010000101110110111111221222111211221221211221211122211212222211212222212122211111112111121211111111111111111111", "positions_angstrom": [[7.891, 5.193, 6.51], [9.389, 1.913, 10.732], [6.822, 0.282, 8.239], [1.609, 0.13, 8.19], [4.755, 10.372, 9.943], [0.536, 1.276, 6.068], [8.693, 3.921, 7.174], [8.406, 7.182, 8.211], [2.326, 9.676, 10.903], [0.491, 7.145, 8.103], [9.221, 4.661, 10.258], [7.92, 1.865, 10.007], [2.058, 3.404, 5.56], [9.74, 7.282, 9.149], [10.046, 6.006, 10.093], [6.754, 8.7, 10.175], [4.563, 2.6, 8.448], [2.552, 8.183, 11.46], [3.87, 4.22, 10.704], [8.067, 5.011, 11.351], [5.439, 8.671, 7.943], [10.014, 8.361, 11.971], [3.94, 5.146, 5.421], [1.858, 6.798, 5.83], [3.649, 8.283, 12.643], [4.308, 0.776, 6.119], [8.12, 5.996, 12.653], [6.171, 9.657, 12.608], [6.03, 9.64, 9.093], [7.02, 7.79, 6.037], [8.46, 9.148, 12.09], [3.89, 0.724, 12.281], [7.302, 1.797, 8.505], [9.886, 8.448, 10.275], [4.41, 7.724, 5.675], [0.564, 7.515, 6.507], [7.0, 8.546, 11.765], [9.622, 7.086, 5.879], [4.414, 2.258, 5.371], [3.378, 0.384, 10.73], [10.26, 1.22, 9.555], [1.221, 1.483, 8.992], [6.127, 2.892, 8.546], [3.434, 6.524, 6.157], [4.812, 5.422, 10.017], [3.928, 3.719, 7.494], [5.436, 10.142, 5.762], [4.317, 1.161, 7.711], [8.194, 6.815, 6.63], [3.628, 3.622, 5.905], [8.135, 2.38, 7.221], [6.887, 7.053, 12.371], [0.884, 2.815, 6.489], [3.536, 6.479, 7.767], [2.308, 1.498, 10.196], [1.424, 10.497, 6.568], [8.848, 4.271, 8.734], [2.868, 0.084, 5.832], [5.616, 8.594, 6.326], [10.027, 3.41, 10.85], [0.703, 9.109, 6.249], [8.062, 5.154, 14.014], [3.916, 3.984, 12.273], [3.328, 8.389, 19.415], [10.112, 3.799, 6.4], [4.233, 2.792, 10.008], [3.454, 6.101, 9.341], [1.507, 2.741, 8.005], [2.527, 4.856, 9.94], [10.47, 9.299, 13.294], [3.688, 9.073, 15.893], [3.055, 7.421, 10.14], [4.388, 3.953, 15.361], [3.513, 10.019, 17.24], [10.025, 0.639, 22.1], [8.278, 10.023, 21.813], [10.115, 1.083, 19.91], [6.526, 9.701, 23.625], [8.276, 7.299, 21.621], [8.273, 2.049, 21.613], [0.725, 7.851, 14.475], [0.675, 3.849, 19.104], [8.821, 2.312, 14.923], [4.774, 8.553, 23.202], [8.106, 6.2, 17.862], [0.921, 9.183, 18.311], [1.274, 8.555, 23.206], [1.274, 4.776, 21.815], [2.047, 9.023, 15.575], [4.774, 10.024, 21.81], [8.274, 3.3, 23.199], [8.663, 9.03, 18.571], [8.275, 4.774, 21.813], [6.213, 1.726, 14.146], [6.75, 4.787, 18.067], [3.026, 2.008, 23.569], [3.029, 7.259, 23.578], [2.495, 2.146, 15.115], [6.525, 5.888, 22.104], [9.92, 4.261, 16.346], [7.983, 7.53, 19.517], [9.874, 6.504, 19.863], [4.772, 4.776, 21.814], [6.521, 7.26, 23.573], [6.524, 2.008, 23.567], [2.915, 5.891, 19.944], [7.673, 10.251, 15.468], [4.771, 7.3, 21.618], [2.965, 0.638, 19.994], [4.772, 2.05, 21.613], [10.021, 2.007, 23.572], [1.274, 10.025, 21.812], [3.024, 0.639, 22.098], [1.271, 7.302, 21.623], [1.192, 6.234, 18.092], [8.267, 1.709, 19.426], [8.276, 8.552, 23.204], [6.928, 1.661, 16.024], [3.023, 9.701, 23.626], [1.271, 2.052, 21.616], [4.773, 3.3, 23.199], [10.026, 9.699, 23.629], [10.022, 7.257, 23.581], [9.955, 5.139, 18.187], [10.024, 5.89, 22.107], [1.536, 1.938, 19.52], [1.273, 3.302, 23.201], [6.526, 0.637, 22.098], [3.023, 5.89, 22.106], [9.085, 9.603, 16.717], [6.532, 5.925, 19.954], [1.698, 1.503, 17.506], [6.574, 0.761, 19.933], [3.493, 5.708, 15.769], [4.718, 6.935, 19.452], [3.476, 2.656, 16.834], [6.524, 4.448, 23.627], [5.262, 1.752, 17.196], [4.217, 7.577, 16.151], [8.24, 3.697, 18.957], [6.054, 8.415, 19.193], [10.024, 4.448, 23.629], [1.42, 7.695, 19.45], [3.022, 4.448, 23.629], [4.221, 2.5, 13.662], [2.482, 4.477, 16.961], [0.125, 0.198, 16.141], [0.387, 2.236, 15.733], [9.837, 7.965, 15.847], [4.459, 9.941, 14.806], [4.501, 9.722, 13.097], [2.272, 4.726, 18.73], [4.733, 10.268, 19.139], [1.632, 10.177, 17.046], [1.149, 7.643, 12.073], [7.123, 3.791, 16.369], [8.503, 4.042, 15.236], [9.475, 6.93, 12.759], [4.899, 5.59, 17.889], [1.988, 6.27, 14.715], [7.962, 0.407, 13.392], [8.299, 1.147, 17.535], [9.324, 1.313, 12.178], [3.135, 3.155, 18.932]]}, "structure_after_r2SCAN": {"cell_angstrom": [10.5, 10.5, 29.0], "elements": "O Si O O O O Si O O O Si O O Si O O Si Si Si O O Si O O O Si Si O Si O O O Si O O Si Si O O Si O Si O Si O O O O Si Si O O Si O O Si O O Si O O O O O O O Si O O O Si O O O Hf O O O O O Hf O O Hf O O Hf O O O Hf O O O Hf O O O Hf O Hf O O O O O O O O O O O Hf O O Hf Hf Hf O O Hf O O Hf Hf Hf Hf Hf Hf Hf O O O Hf Hf Hf O O O O O O Hf O Lu O O Lu O O Al Al Lu Al O O Al O O O Lu O O O", "tags": "01001000101100110111010010110011010010011000100000010010000101110110111111221222111211221221211221211122211212222211212222212122211111112111121211111111111111111111", "positions_angstrom": [[7.891, 5.193, 6.51], [9.382, 1.927, 10.734], [6.822, 0.282, 8.239], [1.609, 0.13, 8.19], [4.732, 10.343, 9.941], [0.536, 1.276, 6.068], [8.693, 3.921, 7.174], [8.406, 7.182, 8.211], [2.25, 9.616, 10.836], [0.491, 7.145, 8.103], [9.197, 4.678, 10.248], [7.904, 1.862, 10.023], [2.058, 3.404, 5.56], [9.74, 7.282, 9.149], [10.031, 6.02, 10.109], [6.771, 8.704, 10.155], [4.563, 2.6, 8.448], [2.47, 8.129, 11.42], [3.799, 4.212, 10.66], [8.0, 5.038, 11.287], [5.439, 8.671, 7.943], [9.954, 8.366, 11.902], [3.94, 5.146, 5.421], [1.858, 6.798, 5.83], [3.522, 8.24, 12.643], [4.308, 0.776, 6.119], [8.017, 6.004, 12.596], [6.045, 9.636, 12.546], [6.03, 9.64, 9.093], [7.02, 7.79, 6.037], [8.393, 9.159, 12.114], [3.772, 0.636, 12.263], [7.302, 1.797, 8.505], [9.806, 8.486, 10.234], [4.41, 7.724, 5.675], [0.564, 7.515, 6.507], [6.942, 8.555, 11.751], [9.622, 7.086, 5.879], [4.414, 2.258, 5.371], [3.322, 0.308, 10.696], [10.25, 1.262, 9.544], [1.221, 1.483, 8.992], [6.127, 2.892, 8.546], [3.434, 6.524, 6.157], [4.783, 5.392, 10.013], [3.928, 3.719, 7.494], [5.436, 10.142, 5.762], [4.317, 1.161, 7.711], [8.194, 6.815, 6.63], [3.628, 3.622, 5.905], [8.135, 2.38, 7.221], [6.794, 7.062, 12.334], [0.884, 2.815, 6.489], [3.536, 6.479, 7.767], [2.286, 1.472, 10.21], [1.424, 10.497, 6.568], [8.848, 4.271, 8.734], [2.868, 0.084, 5.832], [5.616, 8.594, 6.326], [9.984, 3.438, 10.892], [0.703, 9.109, 6.249], [7.87, 5.143, 13.932], [3.734, 4.014, 12.232], [2.907, 8.33, 19.22], [10.112, 3.799, 6.4], [4.209, 2.782, 10.004], [3.448, 6.09, 9.321], [1.507, 2.741, 8.005], [2.486, 4.854, 9.867], [10.515, 9.274, 13.174], [3.404, 9.009, 15.849], [3.083, 7.408, 10.13], [4.127, 3.839, 15.295], [3.15, 10.051, 17.114], [9.604, 0.593, 21.872], [7.856, 9.977, 21.585], [9.706, 1.001, 19.708], [6.104, 9.655, 23.397], [7.855, 7.254, 21.393], [7.852, 2.004, 21.385], [0.517, 7.736, 14.341], [0.278, 3.797, 18.909], [8.477, 2.232, 14.718], [4.353, 8.508, 22.974], [7.701, 6.08, 17.649], [0.514, 9.136, 18.077], [0.853, 8.51, 22.978], [0.852, 4.731, 21.587], [1.797, 8.967, 15.443], [4.353, 9.978, 21.582], [7.853, 3.255, 22.971], [8.272, 8.916, 18.325], [7.854, 4.729, 21.585], [5.908, 1.682, 14.012], [6.364, 4.656, 17.898], [2.604, 1.962, 23.341], [2.608, 7.214, 23.35], [2.231, 2.037, 14.941], [6.103, 5.842, 21.876], [9.614, 4.133, 16.17], [7.568, 7.444, 19.275], [9.475, 6.441, 19.644], [4.351, 4.73, 21.586], [6.1, 7.214, 23.345], [6.102, 1.963, 23.339], [2.511, 5.832, 19.714], [7.401, 10.195, 15.251], [4.35, 7.255, 21.39], [2.531, 0.586, 19.784], [4.351, 2.004, 21.385], [9.6, 1.961, 23.344], [0.853, 9.979, 21.584], [2.603, 0.593, 21.87], [0.85, 7.257, 21.395], [0.801, 6.17, 17.863], [7.87, 1.618, 19.22], [7.855, 8.507, 22.976], [6.58, 1.56, 15.891], [2.602, 9.656, 23.398], [0.85, 2.006, 21.388], [4.352, 3.255, 22.971], [9.605, 9.654, 23.401], [9.601, 7.212, 23.353], [9.579, 5.079, 17.966], [9.603, 5.845, 21.879], [1.107, 1.88, 19.298], [0.852, 3.257, 22.973], [6.105, 0.592, 21.87], [2.602, 5.845, 21.878], [8.795, 9.506, 16.494], [6.1, 5.855, 19.73], [1.288, 1.46, 17.296], [6.175, 0.692, 19.731], [3.278, 5.616, 15.703], [4.3, 6.886, 19.18], [3.144, 2.564, 16.705], [6.102, 4.403, 23.399], [4.954, 1.699, 17.108], [3.88, 7.528, 16.28], [7.836, 3.597, 18.796], [5.653, 8.352, 18.995], [9.602, 4.402, 23.401], [1.002, 7.637, 19.219], [2.601, 4.403, 23.401], [3.939, 2.463, 13.545], [2.133, 4.39, 16.766], [-0.194, 0.124, 15.878], [0.104, 2.144, 15.432], [9.563, 7.874, 15.664], [4.333, 9.789, 14.816], [4.392, 9.664, 13.097], [1.874, 4.648, 18.522], [4.334, 10.217, 19.0], [1.281, 10.135, 16.84], [1.054, 7.542, 11.942], [6.813, 3.686, 16.2], [8.189, 3.943, 15.095], [9.383, 6.931, 12.733], [4.502, 5.443, 17.686], [1.831, 6.226, 14.604], [7.744, 0.53, 13.252], [7.986, 1.064, 17.338], [9.333, 1.3, 12.173], [2.735, 3.085, 18.766]]}, "run_times": ["melt and quench of 2 cells with the learned potential PET-MAD, 64 runs (164 atoms): 1,995 to 9,779 s each on 4 vCPUs (AMD EPYC, Intel Xeon).", "r²SCAN relaxation, 128 runs (164 atoms): 112 to 1,323 s each on 16 vCPUs (AMD EPYC, Intel Xeon).", "HSE06 single point, 4 runs (164 atoms): 465 to 847 s each on 16 vCPUs (AMD EPYC, Intel Xeon)."]}